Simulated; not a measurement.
{"formula": "Ta2TeSe3", "space_group": "P-6m2", "property": "magnetic ground state among collinear orders", "method": {"name": "r²SCAN+rVV10", "program": "dft", "known_error": "On metals with no moment on V to Ni or in an f shell in our tests, it told rightly whether a magnet has a net moment or is an antiferromagnet in 4 of 7, gave moments to 7 of 18 that have no magnetic order, and made weak magnets' moments several times too large. Its competing phases and elements may have used any of our builds. Put on one zero, their energies agreed within 0.13 meV per atom in nine of ten, but about one magnetic run in fifty ended in another state."}, "notes": ["The moments are spins alone, and a site's is that within a sphere whose radius is about 0.4 of its atom's shortest bond.", "A label such as Ta1 counts that element's sites, in the structure's order.", "The values with spin–orbit coupling rest on a further run, with no atom moved and the spins started along c. All the others leave it out.", "The magnetic orders were compared without spin–orbit coupling, which is strong on Ta, and can change which is lowest.", "r²SCAN+rVV10 can give a metal moments that are too large, or that the real one lacks, and can choose the wrong order."], "caution": "Some of these results are doubtful; see the notes after them.", "structure": {"cell": {"a": 3.504, "c": 26.633}, "sites": [["Ta", "1a", 0, 0, 0], ["Ta", "1b", 0, 0, 0.5], ["Ta", "2h", "1/3", "2/3", 0.2429], ["Te", "2h", "1/3", "2/3", 0.4291], ["Se", "2g", 0, 0, 0.181], ["Se", "2g", 0, 0, 0.3049], ["Se", "2h", "1/3", "2/3", 0.062]], "relaxed_in": "r²SCAN+rVV10", "starting_structure": "a calculated one from the Alexandria database"}, "values": {"magnetic_order": "ferromagnetic", "kind_of_order_is_decided_in_this_method": false, "net_moment_μB_per_formula_unit": 1.54, "magnetisation_T": 0.13, "site_moments_μB": {"Ta1": 0.41, "Ta2": 0.37, "Ta3": 0.4, "Te": 0.03}, "spin_polarisation_at_fermi_level_percent": -28, "with_spin_orbit": {"sizes_of_spin_moments_μB": {"Ta": {"from": 0.03, "to": 0.37}}, "net_spin_moment_μB_per_formula_unit": 1.02}, "without_it_on_the_same_k_points": {"sizes_of_spin_moments_μB": {"Ta": 0.4}, "net_spin_moment_μB_per_formula_unit": 1.54}, "list_of_orders": [{"order": "parallel spins", "energy_meV_per_magnetic_atom": 0}, {"order": "spins opposed in half of the Ta1–Ta3 pairs at 6.78 Å and half of the Ta2–Ta3 pairs at 7.14 Å", "energy_meV_per_magnetic_atom": 1.3}, {"order": "spins opposed in all of the Ta1–Ta3 pairs at 6.78 Å and none of the Ta2–Ta3 pairs at 7.14 Å", "energy_meV_per_magnetic_atom": 1.3}]}, "ground_state": {"method": "r²SCAN+rVV10", "program": "dft", "energy_above_hull_meV_per_atom": 25}, "notes_on_the_results": {"notes": ["By their coarse meshes of k-points, the list's energies can be several meV off.", "The polarisation is averaged over about 0.1 eV, and is negative since it favours the minority spin.", "The magnetic order is undecided, since the lowest states are too close to rank with confidence. One of them has opposed spins and no net moment, and the values are for another.", "This is the lowest state found from 11 collinear starts. The list's distances and energies, per Ta, are from rougher runs with fewer k-points, on the structure relaxed from parallel spins. With the two compared states relaxed and with the full k-points, the best other state of short period (spins opposed in all of the Ta1–Ta3 pairs at 6.78 Å and none of Ta2–Ta3 at 7.14 Å) lies 2.6 meV per Ta higher. An order that turns over less often, as with two layers up and two down, or unevenly, as with one spin in four, lies closer to parallel spins, at +1.8 meV per Ta with the full k-points, but isn't counted as the best other state. The list leaves out further states, from +1.3 up.", "Spin–orbit coupling takes the ground state's density of states at the Fermi level from 0.46 to 0.60 per eV per atom."]}}